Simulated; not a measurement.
{"material": "amorphous SiO₂/largely crystalline HfO₂ with an oxide layer of 50% Ba and 50% Nb", "family": "dipole layers between amorphous silica and largely crystalline hafnia", "design": {"dopant": "Ba", "codopant": "Nb", "share": 50}, "added_cations_1e14_per_cm2": {"Ba": 3.63, "Nb": 3.63}, "method": "Learned potentials made this structure. NEP89 quenched the two films, and PET-MAD relaxed them, and then, with every mass set to 25 u, melted the middle of the stack at 5000 K, held it at 3200 K for 4.5 ps, cooled it to 1400 K in 9 ps and then to 100 K, and relaxed it. r²SCAN at 500 eV (PAW, Γ point, dipole correction) then relaxed it for up to 12 steps, towards 0.12 eV/Å. Atoms tagged 0 stayed where the potentials put them, and those tagged 2 moved as one body. The undoped stacks' and crystalline oxides' values were calculated beforehand in the DFT code, with the same PAW files. A threshold shift is the vacuum step of a blank, which is the same stack with a layer of HfO₂, less this stack's.", "check_against_measurements": "This method missed its check: for six elements, differences between mean shifts were 0.32 V off, where 0.25 was allowed and predicting no change gives 0.44. That supports a large change's direction, and not its size. The other quantities are unchecked. No measured shift was compared for Ba. No measured shift was compared for Nb.", "limits": "There is no silicon channel, gate metal or fixed charge, and the layer was put at the interface by hand. The potentials have no explicit long-range electrostatics. PET-MAD's energies favour large dipoles more than r²SCAN's do, so it probably exaggerates differences between layers. The slab's free faces can set its gap. The melt's height is fixed by an assumed volume for each oxide, which the added thickness mostly repeats.", "note": "This is one small glass. Its step scatters from glass to glass by 0.6 to 1.2 V, depending on the layer, so only the mean of many is a prediction. A state's shares are as the DFT code divides it among the atoms, and another division would give other shares.", "zero_of_the_shifts": "The blank only adds HfO₂ to HfO₂, which should shift nothing, yet its vacuum step lies 0.26 ± 0.05 V from that of the stack with no layer, for an unknown cause. So the zero of these shifts is unsure by about that much, and those from the blank were mostly more negative than the measured ones.", "threshold_shift_of_all_cells_V": {"mean": -0.804, "standard_error": 0.074, "cells": 128, "mean_from_the_stack_with_no_layer": -0.539}, "r2SCAN": {"vacuum_step_hafnia_less_silica_eV": 0.235, "slab_gap_eV": 3.184, "highest_filled_state_shares": {"O": 0.93, "Si": 0.0, "Hf": 0.04, "Ba": 0.03, "Nb": 0.0}, "lowest_empty_state_shares": {"O": 0.34, "Si": 0.01, "Hf": 0.02, "Ba": 0.02, "Nb": 0.61}, "threshold_shift_V": -1.601, "largest_force_left_eV_per_angstrom": 0.11, "dopants": {"Ba": {"effective_coordination_number": 4.93, "oxygen_bond_angstrom": 2.666, "share_of_its_oxygens_on_Si": 0.5, "share_of_its_oxygens_on_Hf": 0.39}, "Nb": {"effective_coordination_number": 4.3, "oxygen_bond_angstrom": 1.91, "share_of_its_oxygens_on_Si": 0.26, "share_of_its_oxygens_on_Hf": 0.58}}, "Si_O_Si_bridges": 44, "oxygens_on_one_Si": 8, "O_O_bonds": 0}, "structure_from_the_learned_potentials": {"cell_angstrom": [10.5, 10.5, 30.0], "elements": "O O O O O Si Si O Si Si Si Si O O O O O O Si O O O Si O Si Si O Si Si O O O O O O Si O O O O Si O O O O Si Si Si O O O Si Si Si O O O O O O O Si O O O Si O O Si Si O O Hf O O O Hf Hf O O O O Hf O O Hf O O Hf O Hf O O O Hf O O O O O Hf Hf O O O O O O O Hf O O O O O O O Hf Hf Hf Hf O O O O O Hf O O Hf Hf O O Hf Hf O O Hf Hf O Hf Hf O O Ba Ba O O Nb O O Nb Nb O O O Ba O O O Ba O Nb O O O", "tags": "0001110111010010110000111011001110100011000101001010110000100111100011111221121121211121112222111222211222222112111211222111222222121121121112211111111111111111111111", "positions_angstrom": [[0.65, 7.372, 8.814], [7.923, 1.244, 9.043], [8.606, 9.774, 6.03], [2.703, 3.065, 12.952], [2.671, 9.935, 11.056], [7.99, 6.422, 10.149], [7.054, 9.508, 6.473], [7.429, 6.963, 14.548], [7.77, 2.881, 9.364], [5.74, 4.434, 10.815], [3.577, 5.791, 7.405], [1.871, 8.555, 11.518], [9.646, 9.429, 8.338], [1.666, 3.479, 5.478], [8.697, 7.88, 10.256], [0.365, 2.667, 7.576], [10.468, 3.757, 12.448], [2.545, 7.157, 10.931], [6.63, 6.561, 7.208], [2.725, 1.775, 7.1], [2.504, 6.864, 6.806], [7.392, 6.573, 8.653], [3.5, 1.89, 13.792], [1.171, 1.779, 11.325], [7.462, 5.347, 14.495], [6.426, 0.661, 8.78], [5.78, 0.702, 10.302], [9.092, 4.3, 11.802], [10.016, 9.482, 6.77], [9.395, 3.806, 5.705], [8.46, 3.102, 10.848], [9.243, 5.502, 10.713], [4.37, 1.012, 12.678], [0.58, 0.2, 6.587], [8.157, 4.668, 13.12], [1.262, 1.297, 7.589], [8.175, 3.65, 8.018], [7.003, 2.709, 5.779], [6.276, 3.614, 9.512], [4.34, 5.195, 10.921], [0.353, 3.848, 6.429], [1.536, 0.612, 9.018], [5.041, 6.431, 7.497], [3.515, 1.858, 10.342], [3.737, 4.37, 6.659], [6.819, 8.337, 15.29], [5.783, 1.675, 6.088], [3.136, 2.977, 6.094], [6.106, 4.55, 14.797], [4.432, 2.27, 5.361], [2.392, 1.191, 14.755], [7.929, 3.869, 6.432], [2.861, 5.64, 10.427], [2.214, 0.868, 10.446], [6.676, 9.743, 8.046], [6.801, 7.912, 6.303], [5.627, 1.62, 7.723], [6.175, 0.134, 5.646], [7.812, 9.651, 15.064], [0.434, 5.36, 7.046], [0.163, 8.031, 6.353], [10.082, 8.405, 9.539], [0.411, 8.909, 10.829], [5.57, 3.07, 11.774], [6.772, 5.71, 11.024], [0.928, 6.899, 7.259], [2.892, 5.455, 8.836], [7.207, 5.324, 6.321], [4.846, 1.659, 11.248], [1.447, 3.282, 11.937], [1.833, 4.518, 10.97], [7.022, 8.318, 16.96], [6.94, 2.093, 18.882], [1.537, 0.11, 22.626], [10.282, 8.215, 24.636], [10.173, 3.992, 20.772], [6.678, 7.821, 19.186], [3.284, 1.527, 23.11], [3.16, 2.685, 17.034], [10.232, 9.207, 20.759], [6.786, 0.157, 24.581], [1.496, 1.153, 18.957], [10.282, 6.775, 23.113], [3.311, 9.276, 20.598], [3.144, 8.186, 17.088], [8.355, 4.937, 20.533], [5.033, 7.89, 22.822], [10.272, 6.5, 20.893], [1.596, 5.135, 20.536], [0.003, 3.491, 17.223], [5.034, 9.363, 24.211], [8.545, 5.361, 22.627], [3.284, 0.158, 24.582], [8.531, 7.887, 22.825], [1.514, 10.292, 20.518], [3.226, 1.269, 20.965], [4.913, 1.417, 18.981], [6.78, 8.216, 24.639], [5.033, 2.641, 22.819], [6.785, 5.406, 24.581], [5.034, 4.113, 24.21], [10.358, 2.494, 19.389], [7.322, 1.294, 16.776], [10.287, 5.406, 24.586], [3.284, 5.408, 24.584], [3.285, 8.217, 24.637], [8.545, 0.11, 22.627], [1.536, 5.36, 22.627], [10.286, 0.155, 24.584], [10.419, 7.698, 19.262], [10.255, 6.496, 17.284], [8.534, 2.638, 22.824], [3.558, 3.972, 20.408], [8.634, 8.734, 18.88], [3.301, 6.466, 21.002], [1.533, 7.888, 22.826], [6.883, 1.263, 20.921], [3.237, 7.79, 19.009], [3.282, 6.778, 23.111], [6.781, 6.777, 23.113], [1.534, 9.363, 24.212], [6.858, 6.459, 20.942], [6.613, 3.875, 20.331], [10.306, 1.264, 21.009], [5.039, 0.114, 22.626], [10.286, 2.966, 24.634], [8.534, 9.362, 24.211], [6.782, 2.967, 24.635], [1.537, 2.638, 22.822], [1.536, 4.112, 24.211], [8.462, 10.259, 20.491], [3.286, 2.966, 24.636], [6.76, 9.05, 20.851], [5.075, 5.248, 20.548], [6.783, 1.528, 23.111], [1.518, 3.661, 19.172], [8.294, 6.074, 18.811], [8.537, 4.112, 24.211], [5.122, 10.363, 20.437], [8.925, 1.058, 18.867], [3.115, 2.392, 19.238], [10.285, 1.525, 23.11], [5.035, 5.363, 22.625], [9.894, 10.06, 16.793], [0.144, 9.998, 14.395], [7.421, 2.008, 14.375], [1.602, 4.275, 15.042], [5.089, 6.468, 18.978], [4.729, 3.756, 16.3], [3.995, 5.318, 16.519], [1.442, 8.918, 18.982], [8.163, 10.101, 17.231], [9.261, 5.014, 17.382], [5.301, 8.558, 14.899], [1.739, 8.453, 13.094], [10.305, 2.024, 14.909], [3.123, 7.002, 14.916], [6.89, 10.45, 18.83], [5.938, 3.498, 17.636], [8.448, 4.837, 15.709], [4.348, 10.307, 16.668], [4.998, 8.952, 18.901], [1.209, 2.779, 15.825], [8.6, 3.588, 18.801], [1.621, 6.411, 19.047], [4.686, 2.387, 14.783]]}, "structure_after_r2SCAN": {"cell_angstrom": [10.5, 10.5, 30.0], "elements": "O O O O O Si Si O Si Si Si Si O O O O O O Si O O O Si O Si Si O Si Si O O O O O O Si O O O O Si O O O O Si Si Si O O O Si Si Si O O O O O O O Si O O O Si O O Si Si O O Hf O O O Hf Hf O O O O Hf O O Hf O O Hf O Hf O O O Hf O O O O O Hf Hf O O O O O O O Hf O O O O O O O Hf Hf Hf Hf O O O O O Hf O O Hf Hf O O Hf Hf O O Hf Hf O Hf Hf O O Ba Ba O O Nb O O Nb Nb O O O Ba O O O Ba O Nb O O O", "tags": "0001110111010010110000111011001110100011000101001010110000100111100011111221121121211121112222111222211222222112111211222111222222121121121112211111111111111111111111", "positions_angstrom": [[0.65, 7.372, 8.814], [7.923, 1.244, 9.043], [8.606, 9.774, 6.03], [2.806, 3.054, 12.852], [2.718, 9.961, 11.005], [8.011, 6.427, 10.139], [7.054, 9.508, 6.473], [7.78, 7.033, 14.381], [7.782, 2.879, 9.361], [5.772, 4.441, 10.812], [3.577, 5.791, 7.405], [1.965, 8.562, 11.466], [9.646, 9.429, 8.338], [1.666, 3.479, 5.478], [8.716, 7.886, 10.259], [0.365, 2.667, 7.576], [10.495, 3.752, 12.429], [2.636, 7.201, 10.817], [6.63, 6.561, 7.208], [2.725, 1.775, 7.1], [2.504, 6.864, 6.806], [7.392, 6.573, 8.653], [3.651, 1.933, 13.724], [1.211, 1.821, 11.276], [7.517, 5.432, 14.374], [6.426, 0.661, 8.78], [5.786, 0.672, 10.28], [9.137, 4.3, 11.748], [10.016, 9.482, 6.77], [9.395, 3.806, 5.705], [8.512, 3.091, 10.811], [9.271, 5.492, 10.644], [4.427, 0.984, 12.613], [0.58, 0.2, 6.587], [8.167, 4.67, 13.021], [1.262, 1.297, 7.589], [8.175, 3.65, 8.018], [7.003, 2.709, 5.779], [6.301, 3.632, 9.497], [4.371, 5.201, 10.91], [0.353, 3.848, 6.429], [1.536, 0.612, 9.018], [5.041, 6.431, 7.497], [3.563, 1.876, 10.282], [3.737, 4.37, 6.659], [7.167, 8.418, 15.092], [5.783, 1.675, 6.088], [3.136, 2.977, 6.094], [6.011, 4.978, 14.654], [4.432, 2.27, 5.361], [2.625, 1.174, 14.705], [7.929, 3.869, 6.432], [2.9, 5.657, 10.421], [2.257, 0.9, 10.423], [6.676, 9.743, 8.046], [6.801, 7.912, 6.303], [5.627, 1.62, 7.723], [6.175, 0.134, 5.646], [8.201, 9.706, 14.948], [0.434, 5.36, 7.046], [0.163, 8.031, 6.353], [10.105, 8.413, 9.553], [0.466, 8.887, 10.832], [5.606, 3.069, 11.734], [6.792, 5.731, 11.008], [0.928, 6.899, 7.259], [2.892, 5.455, 8.836], [7.207, 5.324, 6.321], [4.882, 1.664, 11.214], [1.495, 3.302, 11.932], [1.848, 4.582, 11.001], [7.238, 8.342, 16.757], [7.084, 2.083, 18.699], [1.708, 0.07, 22.399], [10.453, 8.175, 24.409], [10.322, 3.985, 20.54], [6.841, 7.772, 18.995], [3.456, 1.486, 22.882], [3.332, 2.672, 16.861], [10.439, 9.188, 20.518], [6.957, 0.116, 24.353], [1.66, 1.145, 18.71], [10.454, 6.735, 22.885], [3.492, 9.237, 20.341], [3.377, 8.257, 16.775], [8.482, 4.894, 20.331], [5.204, 7.849, 22.595], [10.449, 6.482, 20.627], [1.756, 5.141, 20.293], [0.102, 3.499, 17.047], [5.205, 9.322, 23.984], [8.716, 5.321, 22.399], [3.455, 0.117, 24.355], [8.702, 7.847, 22.597], [1.704, 10.277, 20.281], [3.382, 1.234, 20.733], [5.084, 1.393, 18.764], [6.951, 8.175, 24.412], [5.205, 2.601, 22.592], [6.956, 5.366, 24.354], [5.205, 4.072, 23.982], [10.517, 2.478, 19.194], [7.546, 1.306, 16.633], [10.458, 5.366, 24.359], [3.455, 5.367, 24.357], [3.456, 8.177, 24.409], [8.716, 0.069, 22.399], [1.707, 5.319, 22.4], [10.457, 0.115, 24.357], [10.626, 7.714, 19.022], [10.295, 6.477, 17.088], [8.705, 2.598, 22.597], [3.725, 3.948, 20.175], [8.77, 8.659, 18.74], [3.462, 6.438, 20.763], [1.704, 7.848, 22.598], [7.06, 1.231, 20.704], [3.424, 7.781, 18.697], [3.454, 6.737, 22.884], [6.953, 6.736, 22.885], [1.705, 9.322, 23.984], [7.011, 6.428, 20.726], [6.746, 3.841, 20.139], [10.502, 1.239, 20.79], [5.21, 0.074, 22.398], [10.457, 2.925, 24.406], [8.706, 9.321, 23.984], [6.953, 2.926, 24.408], [1.708, 2.598, 22.595], [1.708, 4.071, 23.984], [8.632, 10.211, 20.31], [3.457, 2.926, 24.408], [6.91, 9.018, 20.65], [5.214, 5.234, 20.329], [6.954, 1.488, 22.883], [1.678, 3.642, 18.959], [8.306, 5.986, 18.568], [8.708, 4.071, 23.983], [5.289, 10.318, 20.22], [9.098, 1.006, 18.69], [3.282, 2.374, 19.03], [10.456, 1.485, 22.882], [5.206, 5.322, 22.398], [10.153, 9.909, 16.862], [0.538, 9.811, 14.578], [7.964, 1.991, 14.336], [1.745, 4.188, 14.891], [5.248, 6.439, 18.741], [4.841, 3.869, 16.136], [3.95, 5.327, 16.486], [1.646, 8.918, 18.721], [8.392, 10.094, 17.133], [9.323, 4.987, 17.201], [5.688, 8.703, 14.606], [1.956, 8.381, 13.032], [10.557, 1.874, 14.853], [3.703, 7.019, 14.627], [7.056, 10.418, 18.634], [6.066, 3.522, 17.436], [8.415, 4.726, 15.557], [4.676, 10.367, 16.458], [5.187, 8.927, 18.661], [1.415, 2.749, 15.782], [8.732, 3.54, 18.618], [1.799, 6.404, 18.778], [4.866, 2.538, 14.601]]}, "run_times": ["melt and quench of 2 cells with the learned potential PET-MAD, 64 runs (166 atoms): 2,887 to 5,037 s each on 4 vCPUs (AMD EPYC, Intel Xeon).", "r²SCAN relaxation, 128 runs (166 atoms): 111 to 1,310 s each on 16 vCPUs (AMD EPYC, Intel Xeon).", "HSE06 single point, 4 runs (166 atoms): 377 to 458 s each on 16 vCPUs (AMD EPYC)."]}